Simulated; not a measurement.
{"formula": "In3Te", "space_group": "Imm2", "property": "orbital make-up of the electronic states", "method": {"name": "r²SCAN+rVV10, with Löwdin's projections of the states", "program": "our DFT code", "known_error": "In our tests on 61 crystals, our DFT code and VASP agreed within 0.05 eV on a centre and 1 point on a share nine times in ten, but another choice of orbitals often changes a share by 10 to 60% of itself, and typically moves a centre by 0.1 eV, or by 0.3 for an early metal's d and 0.7 for a metal's p."}, "notes": ["Our DFT code projects the states on free atoms' orbitals, made orthogonal by Löwdin's method, and our own script averages over energy, so counts and shares are approximate.", "A shell's centre is the mean energy of the middle 80% of its filled states, over all its element's atoms, and its marks are the means around their 10% and 90% points. Its count includes its share of the bonds, so a formally empty shell has one too.", "Energies are from the Fermi level, and states are counted down to −17 eV. A shell may have gaps between its marks, so its centre is a mean and needn't be a level. Weight in a distant band can pull a mark far out, and the centre too.", "Densities of states are of both spins, and are converged to about 5%, except beside narrow peaks and in dips. Those at the Fermi level are averaged over about 0.1 eV, so beside a steep edge they take in its tail.", "The rest of the states lies in shells that aren't named, such as most elements' outer s, or in no orbital, as between the atoms.", "These states are calculated without spin–orbit coupling, which would split In 5p and Te 5p."], "structure": {"cell": {"a": 4.287, "b": 11.426, "c": 4.712}, "sites": [["In", "2a", 0, 0, 0], ["In", "4d", 0, 0.2481, 0.2646], ["Te", "2b", 0, 0.5, 0.0423]], "relaxed_in": "r²SCAN+rVV10", "starting_structure": "a calculated one from the Alexandria database"}, "values": {"filled_shells": {"In 5s": {"electrons_per_atom": 1.4, "centre_eV": -4.67, "lower_mark_eV": -7.7, "upper_mark_eV": -1.0}, "In 5p": {"electrons_per_atom": 1.6, "centre_eV": null, "lower_mark_eV": null, "upper_mark_eV": -0.7}, "Te 5s": {"electrons_per_atom": 1.7, "centre_eV": -11.3, "lower_mark_eV": -12.1, "upper_mark_eV": -5.9}, "Te 5p": {"electrons_per_atom": 4.2, "centre_eV": -3.01, "lower_mark_eV": -6.1, "upper_mark_eV": -0.9}}, "states_at_the_fermi_level_per_eV_per_atom": 0.31, "mean_states_per_eV_per_atom_in_ranges_from_the_fermi_level": {"−1.5 to 0 eV": 0.46, "−0.3 to 0 eV": 0.35, "0 to 0.3 eV": 0.3, "0 to 1.5 eV": 0.36}, "shares_at_the_fermi_level_percent": {"In 5p": 53, "In 5s": 26, "Te 5p": 18, "Te 5s": 2, "the rest": 2}, "states_at_the_fermi_level_per_eV_per_atom_of_its_element": {"In 5s": 0.11, "In 5p": 0.22, "Te 5s": 0.019, "Te 5p": 0.22}}, "ground_state": {"method": "r²SCAN+rVV10", "program": "our DFT code", "energy_above_hull_meV_per_atom": 73, "magnetic_order": "none"}, "notes_on_the_results": {"notes": ["Part of In 5p lies far down, among the s bands, which pull its lower mark down to −9.4 eV, and can pull its centre too, which comes out at −3.53 eV, so neither is given as a value.", "Within 1.5 eV of the Fermi level the density of states, per eV and atom and averaged over about 0.1 eV, is highest (0.64) at −1.45 eV. Within 1.5 eV of the Fermi level it is lowest (0.29) at +0.10 eV."]}, "run_times": {"this_property": ["Our DFT code, r²SCAN+rVV10 single point with density of states (4 atoms, 9×9×9 k-mesh, 16×16×16 k-mesh for the density of states): 27 s on 16 vCPUs (AMD EPYC)."]}}